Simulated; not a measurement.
{"formula": "CuZnAl", "space_group": "P2_1/m", "property": "relaxed structure and formation energy", "method": {"name": "r²SCAN", "program": "dft", "known_error": "On alloys and other crystals with few anions or none in our tests, it missed measured formation enthalpies by 0.05 eV per atom and volumes by 1.5% on average. Its competing phases and elements may have used any of our builds. Put on one zero, their energies agreed within 0.13 meV per atom in nine of ten, but about one magnetic run in fifty ended in another state."}, "notes": ["A learned potential took the relaxation's first steps, and DFT finished it. No distortion of lower symmetry was looked for, except any that an order of spins or orbitals brings, so the crystal may be unstable against one.", "The hull is built from a list of measured and predicted phases of these elements, in the same method. Most of those were relaxed by a learned potential and then loosely by DFT, which in a few left the potential's cell as it was.", "In our tests the cohesive energies of 22 transition metals missed by 0.4 eV per atom on average, and a compound carries its elements' errors in proportion.", "The states at the Fermi level are averaged over about 0.1 eV.", "The formation energy is relative to fcc Cu, hcp Zn and fcc Al.", "Our list of phases has no other structure of this formula, so none was compared."], "values": {"formation_energy_eV_per_atom": -0.102, "energy_above_hull_meV_per_atom": 68, "cohesive_energy_eV_per_atom": 3.09, "band_gap_eV": 0.0, "states_at_fermi_level_per_eV_per_atom": 0.13, "unenhanced_sommerfeld_coefficient_mJ_per_K2_per_mol_of_atoms": 0.31, "density_g_per_cm3": 6.44, "volume_Å3_per_atom": 13.41, "magnetic_order": "none", "dimensions_of_bonding": 3, "is_polar": false, "nearest_neighbours_Å": {"Zn–Al": 2.57, "Cu–Al": 2.59}, "neighbours": {"Cu": "5 Al at 2.59 to 2.65 Å, 5 Zn at 2.59 to 2.75 Å and 2 Cu at 2.75 Å [anticuboctahedron]", "Zn": "5 Al at 2.57 to 2.76 Å, 5 Cu at 2.59 to 2.75 Å and 2 Zn at 2.66 Å [anticuboctahedron]", "Al": "5 Zn at 2.57 to 2.76 Å, 5 Cu at 2.59 to 2.65 Å and 2 Al at 2.79 Å [anticuboctahedron]"}, "lowest_mixture_of_other_formulas": [{"formula": "Cu3ZnAl4", "space_group": "R-3m", "share_of_atoms": 0.667, "formation_energy_eV_per_atom": -0.21, "structure_is_from": "our own calculations"}, {"formula": "Cu17Zn35", "space_group": "P1", "share_of_atoms": 0.206, "formation_energy_eV_per_atom": -0.115, "structure_is_from": "the Materials Project"}, {"formula": "CuZn7", "space_group": "P-6m2", "share_of_atoms": 0.127, "formation_energy_eV_per_atom": -0.048, "structure_is_from": "Alexandria"}], "energy_above_that_mixture_meV_per_atom": 68}, "structure": {"cell": {"a": 4.525, "b": 4.522, "c": 4.526, "beta": 119.68}, "sites": [["Cu", "2e", 0.0144, 0.25, 0.3356], ["Zn", "2e", 0.3414, 0.25, 0.994], ["Al", "2e", 0.6872, 0.25, 0.6698]], "relaxed_in": "r²SCAN", "before_relaxation": {"source": "a calculated one from the Alexandria database", "space_group": "P2_1/m", "cell": {"a": 4.602, "b": 4.525, "c": 4.608, "beta": 119.3}, "sites": [["Cu", "2e", 0.0154, 0.25, 0.3363], ["Zn", "2e", 0.3397, 0.25, 0.9925], ["Al", "2e", 0.6869, 0.25, 0.6679]]}}, "notes_on_the_results": {"notes": ["No lower state came from starting with parallel spins.", "Its electrons could fill whole bands, but these overlap the next by at least 1.00 eV."]}, "run_times": {"relaxation_and_ground_state": ["The learned potential PET-MAD, first guess at the structure, which DFT may not use (6 atoms): 13 s on 4 vCPUs (AMD EPYC).", "r²SCAN single point, 5 runs (6 atoms): from 8 s (384 k-points, light settings) to 14 s (1,188 k-points) on 4 vCPUs, summing to 54 s.", "r²SCAN relaxation, 2 runs (6 atoms): 11 s (490 k-points, 9 steps) and 12 s (1,188 k-points, 7 steps) on 16 vCPUs (AMD EPYC).", "r²SCAN single point with band energies (6 atoms, 630 k-points, bands at 672 k-points): 9 s on 16 vCPUs (AMD EPYC).", "Together these used 13 vCPU-minutes."]}}